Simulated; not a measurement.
{"formula": "PbC2O4·2H2O", "space_group": "Pnma", "property": "surface energy and band edges", "of": {"face": "(1 0 0)", "termination": "2 O, with PbH2 at 0.50 Å beneath it as cut"}, "method": {"name": "r²SCAN+rVV10 on a slab, with HSE06 for the band edges that are marked so", "program": "dft", "known_error": "In our tests on ten faces, ionisation energies were on average 0.4 eV off in HSE06 and 0.8 in r²SCAN, and up to 1.1 and 1.7 too low (MgO), and seven faces' affinities 0.3 and 0.4 eV off on average, and up to 0.9 and 1.2; the surface energy is untested."}, "notes": ["The cut breaks 10.5 Pb–O (2.49 to 2.75 Å) bonds per nm², for the two new faces together.", "The slab is bare and stoichiometric. A learned potential (PET-OMat) chose its cut and starting positions, from which r²SCAN+rVV10 relaxed it, with its middle held. A reconstruction may have been missed.", "The remaining notes are on the crystal's structure and ground state.", "The gap in r²SCAN+rVV10 is typically 20 to 30% too narrow, by our tests."], "caution": "Some of these results are doubtful; see the notes after them.", "structure": {"cell": {"a": 9.454, "b": 7.719, "c": 7.426}, "sites": [["Pb", "4c", 0.099, 0.25, 0.0443], ["H", "8d", 0.1034, 0.6515, 0.672], ["H", "8d", 0.1645, 0.1494, 0.4564], ["C", "8d", 0.1304, 0.6493, 0.2744], ["O", "4c", 0.1154, 0.25, 0.5052], ["O", "4c", 0.3627, 0.25, 0.2405], ["O", "8d", 0.0486, 0.5746, 0.1655], ["O", "8d", 0.2105, 0.5737, 0.3833]], "relaxed_in": "r²SCAN+rVV10", "starting_structure": "a calculated one from the Materials Project", "slab": {"atoms": 156, "thickness_A": 28.4, "surface_cell": {"a": 7.72, "b": 7.43, "gamma": 90.0}}}, "values": {"surface_energy_J_per_m2": null, "ionisation_energy_eV": 6.25, "electron_affinity_eV": 2.97, "ionisation_energy_hse06_eV": 6.76, "electron_affinity_hse06_eV": 2.44, "gap_at_face_eV": 3.28, "tensile_surface_stress_averaged_over_directions_N_per_m": 0.1, "outer_atoms_move_out_from_slab_middle_A": {"O": -0.43}}, "ground_state": {"method": "r²SCAN+rVV10", "program": "dft", "energy_above_hull_meV_per_atom": 55, "magnetic_order": "none"}, "notes_on_the_results": {"notes": ["Relaxed in a learned potential, the crystal would itself distort in this face's cell. That may have lowered the surface energy by up to 0.24 J/m², so it isn't given as a value. The slab's free planes may have distorted too, so its other values are less sure.", "Relaxing moves H atoms by up to 1.3 Å, so the values are of a face that has rearranged, and may no longer end as it was cut.", "The values leave out spin–orbit coupling, which takes the crystal's gap from 3.28 to 3.23 eV, and can move both band edges."]}, "run_times": {"this_property": ["The learned potential PET-OMat, first guess at the structure, which DFT may not use (52 atoms): 12 s on 4 vCPUs (Intel Xeon).", "The learned potential PET-OMat, screening and relaxations of candidate slabs, 4 runs: from 7.0 min (at most 128 atoms, 1 face) to 22 min (at most 200 atoms, 4 faces) on 16 vCPUs (AMD EPYC), summing to 54 min.", "r²SCAN+rVV10 relaxation in a fixed cell, 8 runs (cell with vacuum): from 33 s (104 atoms, 9 k-points, 8 steps) to 3.1 min (156 atoms, 6 k-points, 12 steps) on 16 vCPUs, summing to 9.6 min.", "r²SCAN+rVV10 single point, 15 runs: from 7 s (52 atoms, 3×3×3 k-mesh) to 57 s (104 atoms, 9 k-points, cell with vacuum) on 16 vCPUs, summing to 5.3 min.", "r²SCAN+rVV10 single point with band energies, 5 runs: from 6 s (52 atoms, 3×3×3 k-mesh, bands at 1 k-point) to 2.4 min (156 atoms, 9 k-points, bands at 16 k-points, cell with vacuum) on 16 vCPUs, summing to 5.2 min.", "r²SCAN+rVV10 single point with band energies (52 atoms, 12 k-points, bands at 1 k-point): 12 s on 4 vCPUs (AMD EPYC).", "HSE06 single point with band energies (52 atoms, 12 k-points, bands at 1 k-point): 17 s on 16 vCPUs (AMD EPYC).", "HSE06 single point, 4 runs (104 atoms, 4 k-points, cell with vacuum): 80 s to 3.5 min each on 16 vCPUs, summing to 9.0 min.", "Together these used 22 vCPU-hours.", "These runs were for 4 cuts of its faces together."]}}